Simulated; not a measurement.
{"formula": "Sr3Fe3SbSi2O14", "space_group": "P321", "property": "surface energy and band edges", "of": {"face": "(0 1 -1 1)", "terminations": ["Fe, with SrO at 0.27 Å beneath it as cut", "SrO, with O at 0.33 Å beneath it as cut"]}, "method": {"name": "r²SCAN+U (U = 2.5 eV on Fe) on a slab, with HSE06 for the band edges that are marked so", "program": "dft"}, "notes": ["The cut breaks 10.8 Sr–O (2.56 to 2.95 Å) and 5.4 Fe–O (1.87 to 1.90 Å) bonds per nm², for the two new faces together.", "The slab's two sides differ, so its energy and stress are their means, and any pair of numbers is in the order of the terminations.", "With a U, the d or f electrons at a face may have several states, and no other was sought.", "The slab is bare and stoichiometric. A learned potential (PET-OMat) chose its cut and starting positions, from which r²SCAN+U relaxed it, with its middle held.", "The values leave out spin–orbit coupling.", "The remaining notes are on the crystal's structure and ground state.", "In our tests on oxides, the gap in r²SCAN with a U missed measured ones by 0.5 eV on average, and was about as often too wide as too narrow.", "r²SCAN+U can choose the wrong magnetic order, or give one to a crystal that really has none."], "caution": "Some of these results are doubtful; see the notes after them.", "structure": {"cell": {"a": 8.329, "c": 5.166}, "sites": [["Sr", "3e", 0.4324, 0, 0], ["Fe", "3f", 0.7515, 0, 0.5], ["Sb", "1a", 0, 0, 0], ["Si", "2d", "1/3", "2/3", 0.4628], ["O", "2d", "1/3", "2/3", 0.7726], ["O", "6g", 0.0888, 0.2201, 0.7731], ["O", "6g", 0.168, 0.6932, 0.3315]], "relaxed_in": "r²SCAN+U (U = 2.5 eV on Fe)", "starting_structure": "a calculated one from the Materials Cloud three-dimensional crystals database, as copied in the data set Massive Atomic Diversity", "slab": {"atoms": 115, "thickness_A": 21.0, "surface_cell": {"a": 8.33, "b": 9.8, "gamma": 115.1}}}, "values": {"mean_surface_energy_J_per_m2": null, "ionisation_energy_eV": null, "electron_affinity_eV": null}, "ground_state": {"method": "r²SCAN+U", "program": "dft", "energy_above_hull_meV_per_atom": 0, "magnetic_order": "ferrimagnetic", "kind_of_order_is_decided_in_this_method": false}, "notes_on_the_results": {"notes": ["The slab, or the cell that it's set against, may not have kept the crystal's state of spins and orbitals, since the slab has under a quarter of that cell's gap. So its figures are unreliable, and none is given as a value.", "The remaining notes are on the crystal's structure and ground state.", "The magnetic order is undecided, since most of the net moment is that of Fe spins, alone or in chains or layers, on which the other spins' couplings largely cancel, and no order was obtained that differs only in that these alternate.", "A non-collinear magnetic order, of which none was calculated, is likely to be lower."], "on_the_method": {"known_error": "None applies, since it gives no value."}}, "run_times": {"this_property": ["The learned potential PET-OMat, first guess at the structure, which DFT may not use (23 atoms): 8 s on 4 vCPUs (Intel Xeon).", "The learned potential PET-OMat, screening and relaxations of candidate slabs, 4 runs: from 96 s (at most 96 atoms, 1 face) to 5.9 min (at most 96 atoms, 9 faces) on 16 vCPUs (Intel Xeon), summing to 13 min.", "r²SCAN+U relaxation in a fixed cell, 5 runs (spin-polarised, cell with vacuum): from 2.3 min (46 atoms, 8 k-points, 7 steps) to 19 min (115 atoms, 9 k-points, 8 steps) on 16 vCPUs (AMD EPYC), summing to 48 min.", "r²SCAN+U relaxation in a fixed cell, 2 runs (115 atoms, 20 k-points, spin-polarised, cell with vacuum): 17 min (6 steps) and 19 min (5 steps) on 32 vCPUs (AMD EPYC).", "r²SCAN+U single point, 14 runs (spin-polarised): from 14 s (23 atoms, 54 k-points) to 9.7 min (115 atoms, 9 k-points, cell with vacuum) on 16 vCPUs (AMD EPYC), summing to 45 min.", "r²SCAN+U single point, 5 runs (115 atoms, 42 k-points, spin-polarised, cell with vacuum): 17 to 22 min each on 32 vCPUs, summing to 99 min.", "r²SCAN+U single point with band energies, 2 runs (115 atoms, 42 k-points, bands at 17 k-points, spin-polarised, cell with vacuum): 22 min each on 32 vCPUs (AMD EPYC).", "r²SCAN+U single point with band energies (23 atoms, 36 k-points, bands at 1 k-point, spin-polarised): 18 s on 16 vCPUs (AMD EPYC).", "HSE06 single point with band energies (23 atoms, 36 k-points, bands at 4 k-points, spin-polarised): 2.4 min on 16 vCPUs (AMD EPYC).", "HSE06 single point (69 atoms, 9 k-points, spin-polarised, cell with vacuum): 15 min on 16 vCPUs (AMD EPYC).", "Together these used 128 vCPU-hours.", "These runs were for 4 cuts of its faces together."]}}